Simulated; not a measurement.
{"formula": "Pt6Bi2As", "space_group": "C2/m", "property": "optical response and colour of a metal", "method": {"name": "r²SCAN", "program": "dft", "known_error": "In our tests on 21 metals, its reflectance near 633 nm missed the measured one by 4 percentage points in the median, but by 19 to 28 in copper, TiN and AuAl₂, and in an earlier test by 38 in VN."}, "notes": ["The spectrum is that of independent particles, without local fields or spin–orbit coupling. The free electrons' damping isn't calculated, but taken as 0.1 eV. The transitions between bands are smeared by 0.1 eV, and their lifetimes, which would smooth peaks and dips, are left out.", "A reflectance is a flat surface's at normal incidence, and the colour is that of its mirror reflection in daylight. They and ε are means over polarisations. The film is free-standing and has that mean ε, and the sunlight is AM1.5G. The sphere is far smaller than the wavelength, and a value for a range is a mean over photon energy.", "The lowest plasmon is taken as the first energy at which ε₁ rises through zero with an ε₂ under 2, or under 5 if that zero is sharp."], "values": {"unscreened_plasma_energy_of_free_electrons_eV": 3.63, "least_unscreened_plasma_energy_over_polarisations_eV": 3.12, "polarisation_of_plasmon_and_onset": "in the direction in which the crystal conducts best", "lowest_plasmon_eV": null, "interband_onset_eV": null, "reflectance_percent": {"450 nm": 56, "550 nm": 58, "633 nm": 56, "650 nm": 57}, "permittivity_at_633_nm": {"ε1": 2.2, "ε2": 26}, "interband_ε2": {"0.5 eV": 84, "0.75 eV": 49, "1 eV": 41, "1.25 eV": 35, "1.5 eV": 31, "2 eV": 26, "3 eV": 17, "5 eV": 9.6}, "colour_CIELAB": {"L*": 81, "a*": -1, "b*": 1, "C*": 2}, "sunlight_absorbed_by_an_opaque_piece_percent": 39, "daylight_through_a_10_nm_film_percent": 17, "width_of_hyperbolic_range_eV": 0.0, "absorption_of_a_small_sphere_in_water_um2_per_um3": {"400 to 700 nm": 12, "700 to 1350 nm": 4.3}, "mean_interband_ε2_from_800_to_2500_nm": 44}, "structure": {"cell": {"a": 9.846, "b": 5.65, "c": 6.225, "beta": 105.55}, "sites": [["Pt", "4i", 0.1211, 0, 0.6976], ["Pt", "8j", 0.1357, 0.2561, 0.3114], ["Bi", "4i", 0.3609, 0, 0.1617], ["As", "2a", 0, 0, 0]], "relaxed_in": "r²SCAN", "starting_structure": "a calculated one from the Alexandria database"}, "ground_state": {"method": "r²SCAN", "program": "dft", "energy_above_hull_meV_per_atom": 121, "magnetic_order": "none"}, "notes_on_the_results": {"notes": ["The free electrons' plasma energy is 3.63 eV (4.1 at 6° from a, 3.6 along b and 3.1 nearly perpendicular to the ab plane). The plasmon is given for light polarised in the direction in which the crystal conducts best. That polarisation's ε₁ first rises through zero at 1.87 eV, but with an ε₂ of 25 that is too damped to count as a plasmon. That polarisation has no plasmon up to 24 eV.", "For light polarised in the direction in which the crystal conducts best, the ε₂ of the transitions between bands is already over 1 at 0.3 eV, the lowest energy that is looked at, so no onset is given.", "At 633 nm, by axis, ε is −2.7 + 30i at 42° from c, 2.4 + 24i at 26° from a and 6.9 + 25i along b. Depending on the polarisation, the reflectance runs from 53 to 61%, a contrast of 8 points.", "The absorption of a small sphere of it in water has no strong, clear peak between 0.5 and 5 eV, but rises to 56 μm² per μm³ by 5 eV. The sphere's plasmon needs ε₁ near −3.5 and a small ε₂.", "From 0.97 eV to 2.94 eV, ε₁ is negative for one polarisation and positive for another, and that is the widest of several such stretches. But to count as hyperbolic it has to be larger in size than ε₂ in both, and no such range is 0.05 eV wide. Within that stretch it comes nearest at 2.22 eV, where ε is −5.5 + 26i at 32° from c and 5.9 + 28i along b."]}, "run_times": {"this_property": ["r²SCAN single point with independent-particle optics (9 atoms, 384 k-points, 157 bands, k·p interpolation between the k-points): 7.8 min on 4 vCPUs (Intel Xeon)."]}}